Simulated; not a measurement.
{"formula": "Tm2SiO5", "space_group": "P2_1/c", "property": "phonon spectrum", "method": {"name": "harmonic phonons by finite displacements in r²SCAN", "program": "Our DFT code for the forces and phonopy 4.13 for the interpolation, with our own scripts for the force constants and sums", "known_error": "In our tests of r²SCAN on insulators without moments, the highest optical frequency at Γ, without any longitudinal shift, was typically 1.3% from the measured one (91 crystals) and the entropy at 298 K 1.2% (62), with nine in ten within about 6 and 4%, but one soft polar mode was 30% too low."}, "notes": ["The force constants are from frozen waves at 8 distinct wavevectors, on a superlattice that is at least 13 Å across.", "The LO–TO splitting is from Born charges and ε∞ found by perturbation theory in our DFT code with r²SCAN.", "The optical frequencies at Γ are without the shift of the longitudinal modes.", "The sums over the modes are given whether or not the crystal survives to each temperature, and leave out anharmonicity and thermal expansion.", "The sums also lack the part of the 4f electrons that are held in the core.", "An instability between the calculated wavevectors could be missed, as could a weak one to a uniform strain.", "The Debye temperature is that of a Debye spectrum with the same mean frequency, and can lie far from the usual one, which rests on the sound waves.", "The dispersion's lines are in the reciprocal axes of the conventional cell, and run from Γ up to the wave that doubles the primitive cell. A point with * is interpolated, which is least sure for the lowest branches, and can make a real mode imaginary. At ζ = 0 the longitudinal modes have their shift for that direction. Only the lowest and the highest modes are listed, and … stands for the rest.", "Wavevectors q are in the reciprocal axes of the conventional cell.", "Our tests of these vibrations against measurement had no crystal with a partly filled 4f shell in the core.", "The remaining notes are on the crystal's structure and ground state.", "A real form can lie above another if it is made at high pressure or temperature. DFT can also misrank two forms, as r²SCAN puts rutile above anatase, and hcp Co above bcc.", "Tm is calculated as trivalent, with its 4f electrons held in the core, so their moment and levels are left out. Its PAW file is pslibrary's, regenerated with an added f projector that was set by agreement with VASP.", "Tm's empty 4f level may really lie below the conduction band, and narrow the gap.", "The gap in r²SCAN is usually too narrow, unless a real 4f level lies inside it."], "caution": "The crystal's structure or ground state is in some doubt; see the notes after the results.", "structure": {"cell": {"a": 9.001, "b": 6.679, "c": 6.599, "beta": 103.45}, "sites": [["Tm", "4e", 0.031, 0.1211, 0.2315], ["Tm", "4e", 0.3623, 0.1404, 0.0296], ["Si", "4e", 0.2985, 0.5937, 0.0128], ["O", "4e", 0.1104, 0.1201, 0.931], ["O", "4e", 0.1141, 0.6416, 0.9837], ["O", "4e", 0.2888, 0.0654, 0.3176], ["O", "4e", 0.3644, 0.0597, 0.7028], ["O", "4e", 0.3975, 0.7076, 0.5106]], "relaxed_in": "r²SCAN", "starting_structure": "a measured one from the Crystallography Open Database"}, "values": {"has_imaginary_modes": false, "highest_frequency_cm-1": 1072, "optical_frequencies_at_gamma_cm-1": [72, 76, 87, 91, 92, 96, 96, 101, 112, 115, 119, 120, 128, 135, 140, 146, 154, 166, 168, 181, 186, 196, 200, 204, 207, 214, 217, 221, 229, 231, 245, 252, 255, 264, 264, 284, 285, 286, 288, 291, 296, 305, 315, 319, 332, 353, 360, 367, 377, 394, 394, 395, 407, 422, 437, 447, 450, 456, 468, 470, 480, 482, 484, 498, 506, 511, 511, 536, 537, 550, 559, 568, 570, 578, 586, 586, 609, 824, 832, 840, 843, 867, 877, 878, 883, 922, 930, 937, 968, 988, 999, 1024, 1033], "highest_longitudinal_frequency_at_gamma_cm-1": 1066, "frequencies_at_zone_boundary_cm-1": {"q = (1/2, 0, 0)": [16, 40, 66, 68, 73, 88, 89, 93, 95, 97, 101, 109, 117, 118, 119, 129, 134, 145, 146, 151, 165, 166, 176, 190, 190, 203, 203, 205, 220, 220, 222, 229, 242, 248, 255, 259, 261, 267, 280, 285, 289, 293, 296, 299, 311, 318, 324, 328, 353, 361, 368, 378, 400, 403, 405, 413, 424, 434, 448, 458, 459, 460, 466, 471, 482, 485, 503, 508, 530, 532, 536, 552, 553, 556, 578, 579, 582, 586, 587, 605, 831, 836, 839, 845, 873, 878, 882, 883, 920, 938, 971, 976, 989, 1001, 1032, 1036], "q = (1/2, 1/2, 0)": [58, 58, 71, 71, 90, 90, 99, 99, 108, 108, 117, 117, 126, 126, 136, 136, 143, 143, 148, 148, 160, 160, 177, 177, 189, 189, 202, 202, 219, 219, 231, 231, 246, 246, 251, 251, 265, 265, 283, 283, 287, 287, 302, 302, 306, 306, 345, 345, 345, 345, 379, 379, 405, 405, 408, 408, 422, 422, 440, 440, 459, 459, 473, 473, 482, 482, 511, 511, 521, 521, 523, 523, 570, 570, 575, 575, 586, 586, 607, 607, 833, 833, 847, 847, 868, 868, 884, 884, 926, 926, 947, 947, 992, 992, 1070, 1070], "q = (0, 0, 1/2)": [59, 59, 75, 75, 92, 92, 98, 98, 101, 101, 112, 112, 125, 125, 134, 134, 140, 140, 147, 147, 165, 165, 186, 186, 194, 194, 208, 208, 216, 216, 226, 226, 235, 235, 257, 257, 268, 268, 279, 279, 290, 290, 298, 298, 309, 309, 324, 324, 370, 370, 375, 375, 386, 386, 416, 416, 437, 437, 440, 440, 449, 449, 476, 476, 495, 495, 504, 504, 521, 521, 535, 535, 560, 560, 575, 575, 584, 584, 600, 600, 830, 830, 856, 856, 882, 882, 893, 893, 943, 943, 951, 951, 991, 991, 1029, 1029], "q = (0, 1/2, 0)": [64, 64, 69, 69, 94, 94, 102, 102, 105, 105, 118, 118, 120, 120, 134, 134, 143, 143, 149, 149, 157, 157, 170, 170, 185, 185, 211, 211, 215, 215, 233, 233, 243, 243, 259, 259, 278, 278, 282, 282, 290, 290, 295, 295, 306, 306, 346, 346, 346, 346, 377, 377, 390, 390, 414, 414, 432, 432, 442, 442, 469, 469, 472, 472, 484, 484, 498, 498, 513, 513, 537, 537, 554, 554, 583, 583, 587, 587, 604, 604, 831, 831, 845, 845, 869, 869, 884, 884, 928, 928, 948, 948, 994, 994, 1070, 1070], "q = (1/2, 1/2, 1/2)": [74, 74, 86, 86, 94, 94, 106, 106, 113, 113, 119, 119, 121, 121, 130, 130, 151, 151, 162, 162, 166, 166, 173, 173, 192, 192, 199, 199, 225, 225, 230, 230, 240, 240, 250, 250, 259, 259, 278, 278, 288, 288, 300, 300, 319, 319, 327, 327, 371, 371, 382, 382, 383, 383, 395, 395, 428, 428, 440, 440, 461, 461, 477, 477, 493, 493, 502, 502, 509, 509, 538, 538, 569, 569, 581, 581, 582, 582, 597, 597, 843, 843, 843, 843, 882, 882, 882, 882, 936, 936, 943, 943, 997, 997, 1051, 1051], "q = (0, 1/2, 1/2)": [74, 74, 83, 83, 87, 87, 98, 98, 112, 112, 115, 115, 122, 122, 132, 132, 157, 157, 158, 158, 171, 171, 183, 183, 184, 184, 202, 202, 217, 217, 235, 235, 241, 241, 251, 251, 274, 274, 278, 278, 292, 292, 294, 294, 316, 316, 326, 326, 365, 365, 379, 379, 391, 391, 392, 392, 432, 432, 436, 436, 460, 460, 474, 474, 496, 496, 499, 499, 516, 516, 536, 536, 573, 573, 576, 576, 588, 588, 590, 590, 833, 833, 853, 853, 881, 881, 883, 883, 930, 930, 945, 945, 998, 998, 1052, 1052], "q = (1/2, 0, 1/2)": [76, 76, 79, 79, 85, 85, 94, 94, 100, 100, 106, 106, 122, 122, 129, 129, 144, 144, 146, 146, 161, 161, 186, 186, 195, 195, 210, 210, 223, 223, 227, 227, 238, 238, 252, 252, 259, 259, 275, 275, 288, 288, 302, 302, 310, 310, 329, 329, 362, 362, 384, 384, 394, 394, 413, 413, 429, 429, 439, 439, 445, 445, 479, 479, 504, 504, 507, 507, 516, 516, 533, 533, 560, 560, 576, 576, 577, 577, 606, 606, 838, 838, 850, 850, 883, 883, 896, 896, 928, 928, 957, 957, 995, 995, 1029, 1029]}, "dispersion_cm-1": {"(ζ, 0, 0)": {"ζ = 0": [0, 0, 0, 72, 76, 87, 91, 93, 96, 96, 101, 113, 117, 119, 120, 128, 135, "…", 981, 988, 999, 1033, 1036], "ζ = 1/4*": [12, 25, 46, 73, 75, 87, 88, 91, 93, 99, 104, 106, 116, 120, 121, "…", 979, 989, 1000, 1032, 1036], "ζ = 1/2": [16, 40, 66, 68, 73, 88, 89, 93, 95, 97, 101, 109, 117, 118, 119, "…", 976, 989, 1001, 1032, 1036]}, "(0, ζ, 0)": {"ζ = 0": [0, 0, 0, 72, 76, 87, 91, 92, 96, 96, 101, 113, 115, 120, 120, 130, 135, "…", 968, 999, 1024, 1033, 1066], "ζ = 1/4*": [34, 41, 70, 76, 84, 92, 96, 96, 103, 104, 109, 109, 115, 118, 121, "…", 961, 994, 1005, 1054, 1071], "ζ = 1/2": [64, 64, 69, 69, 94, 94, 102, 102, 105, 105, 118, 118, 120, 120, 134, 134, 143, 143, 149, 149, 157, 157, 170, 170, 185, 185, 211, 211, 215, 215, "…", 884, 884, 928, 928, 948, 948, 994, 994, 1070, 1070]}, "(0, 0, ζ)": {"ζ = 0": [0, 0, 0, 72, 76, 87, 91, 94, 96, 96, 101, 113, 115, 119, 120, 128, 135, "…", 968, 988, 999, 1028, 1033], "ζ = 1/4*": [31, 41, 64, 73, 89, 90, 96, 96, 102, 105, 110, 111, 113, 119, 121, "…", 963, 988, 997, 1028, 1032], "ζ = 1/2": [59, 59, 75, 75, 91, 91, 98, 98, 101, 101, 112, 112, 125, 125, 134, 134, 140, 140, 147, 147, 165, 165, 185, 185, 194, 194, 208, 208, 216, 216, "…", 893, 893, 943, 943, 951, 951, 991, 991, 1029, 1029]}}, "density_of_states": {"bin_width_cm-1": 100, "percent_of_modes": [8, 19, 18, 12, 12, 13, 1, 0, 8, 6, 3]}, "mean_frequency_cm-1": 409, "mean_frequency_by_element_cm-1": {"Tm": 141, "Si": 593, "O": 479}, "debye_temperature_of_the_mean_frequency_K": 785, "widest_gap_cm-1": 215, "branch_groups": [{"branches": 80, "range_cm-1": [0, 609], "kinetic_energy_percent": {"O": 61, "Tm": 30}}, {"branches": 16, "range_cm-1": [824, 1072], "kinetic_energy_percent": {"O": 71, "Si": 29}}], "zero_point_energy_meV_per_atom": 76.1, "vibrational_free_energy_meV_per_atom": {"50 K": 76, "100 K": 74, "200 K": 65, "298 K": 49, "600 K": -34, "1000 K": -197}, "vibrational_entropy_J_per_K_mol_atoms": {"50 K": 1.3, "100 K": 4.9, "200 K": 12.4, "298 K": 18.8, "600 K": 33.1, "1000 K": 45.0}, "isochoric_heat_capacity_J_per_K_mol_atoms": {"50 K": 3.0, "100 K": 7.6, "200 K": 14.2, "298 K": 17.9, "600 K": 22.5, "1000 K": 24.0}, "isochoric_specific_heat_at_298_K_J_per_g_K": 0.321, "mean_on_site_force_constant_N_per_m": {"Tm": 257, "Si": 733, "O": 273}, "rms_displacement_along_one_axis_at_298_K_Å": {"Tm": 0.065, "Si": 0.061, "O": 0.08}, "rms_displacement_along_one_axis_at_0_K_Å": {"Tm": 0.03, "Si": 0.039, "O": 0.055}, "rms_displacement_by_axis_at_298_K_Å": {"Tm": {"a": 0.067, "b": 0.061, "c": 0.067}, "Si": {"a": 0.062, "b": 0.057, "c": 0.063}, "O": {"a": 0.083, "b": 0.075, "c": 0.082}}}, "ground_state": {"method": "r²SCAN", "program": "our DFT code", "energy_above_hull_meV_per_atom": 16, "magnetic_order_without_4f_moments": "none"}, "notes_on_the_results": {"notes": ["The zone's boundary is listed only where a wave doubles the cell. The softest mode there has 81% of its kinetic energy on Tm and 15% on O, and moves the atoms mostly along c.", "The remaining notes are on the crystal's structure and ground state.", "The crystal lies 16 meV per atom above another structure of this formula, one built by analogy with a form of Er₂SiO₅, in space group C2/c."]}, "run_times": {"this_property": ["Our DFT code, r²SCAN single point (32 atoms, 32 k-points): 39 s on 4 vCPUs (AMD EPYC).", "Our DFT code, r²SCAN single point, 216 runs: from 11 s (32 atoms, 32 k-points) to 37 s (64 atoms, 16 k-points) on 16 vCPUs (AMD EPYC), summing to 88 min.", "Our DFT code, r²SCAN DFPT permittivity and Born charges with their ground state (32 atoms, 24 k-points, 96-point k-mesh for the field's response in a reduced basis): 4.2 min on 16 vCPUs (AMD EPYC).", "phonopy, phonon spectrum and thermal properties from given force constants (32 atoms): 11 s on 4 vCPUs (AMD EPYC).", "phonopy, phonon density of states from given force constants (32 atoms): 5 s on 4 vCPUs (AMD EPYC).", "phonopy, phonon dispersion from given force constants (32 atoms): 3 s on 4 vCPUs (AMD EPYC).", "Together these used 25 vCPU-hours."]}}